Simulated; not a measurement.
{"formula": "Ca3LaTi4O12", "space_group": "Pm", "property": "Bader charges", "method": {"name": "r²SCAN+U (U = 1.4 eV on Ti), with Bader's analysis of the density", "program": "our DFT code", "known_error": "In our tests on over 100 crystals, our DFT code's and VASP's mean charges of an element differed by 0.01 e in the median, and by about 0.3 e at most, in perchlorates, where our DFT code's match a calculation with all the electrons."}, "notes": ["A Bader charge is not an oxidation state: in a salt it's usually smaller, and in an alloy it also counts how the atoms share the space.", "Our own script averages the atoms' charges, and gives any maximum of the density on a bond between two like atoms of a non-metal or metalloid to those atoms.", "Electrons between the atoms, as in an electride, count as an atom's unless the density has a maximum there.", "The remaining notes are on the crystal's structure and ground state.", "r²SCAN+U can choose the wrong magnetic order, or give one to a crystal that really has none."], "caution": "The crystal's structure or ground state is in some doubt; see the notes after the results.", "structure": {"cell": {"a": 5.431, "b": 7.724, "c": 5.487, "beta": 90.09}, "sites": [["Ca", "1a", 0, 0, 0], ["Ca", "1a", 0.4853, 0, 0.506], ["Ca", "1b", 0.5007, 0.5, 0.5826], ["La", "1b", 0.9872, 0.5, 0.075], ["Ti", "2c", 0.4924, 0.2445, 0.0434], ["Ti", "2c", 0.9931, 0.2453, 0.5428], ["O", "1a", 0.5694, 0, 0.07], ["O", "1a", 0.916, 0, 0.5564], ["O", "1b", 0.068, 0.5, 0.5374], ["O", "1b", 0.429, 0.5, 0.0208], ["O", "2c", 0.2004, 0.213, 0.2517], ["O", "2c", 0.2804, 0.2083, 0.7567], ["O", "2c", 0.7036, 0.293, 0.3311], ["O", "2c", 0.7805, 0.2818, 0.8309]], "relaxed_in": "r²SCAN+U (U = 1.4 eV on Ti)", "starting_structure": "a guess, made by putting other elements into another crystal's structure, and relaxing or resizing it with learned potentials"}, "values": {"mean_charges_e": {"Ca": 1.61, "La": 2.13, "Ti": 2.3, "O": -1.35}, "mean_basin_volumes_Å3": {"Ca": 11.5, "La": 16.9, "Ti": 6.9, "O": 12.6}}, "ground_state": {"method": "r²SCAN+U", "program": "our DFT code", "energy_above_hull_meV_per_atom": 0, "magnetic_order": "ferromagnetic"}, "notes_on_the_results": {"notes": ["The remaining notes are on the crystal's structure and ground state.", "The ground state's Fermi level lies about 0.6 eV above a gap of about 2.8 eV, with 1 electron between them for every 20 atoms.", "The crystal comes out as a metal with its U, which suits insulators: a U favours moments, and an order of charges or orbitals that would open a gap can be missed."]}, "run_times": {"this_property": ["Our DFT code, r²SCAN+U single point with Bader charges (20 atoms, 400 k-points, spin-polarised): 2.8 min on 16 vCPUs (AMD EPYC)."]}}